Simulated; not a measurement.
{"formula": "Ga2CrPuO8", "space_group": "Cmmm", "property": "magnetic ground state among collinear orders", "method": {"name": "r²SCAN", "program": "dft", "known_error": "On compounds of Ce, Yb and the actinides in our tests, it told rightly whether a magnet has a net moment or is an antiferromagnet in 29 of 41, and gave moments to 30 of 43 that have no magnetic order."}, "notes": ["The moments are spins alone, and a site's is that within a sphere whose radius is about 0.4 of its atom's shortest bond.", "A label such as O1 counts that element's sites, in the structure's order.", "The values with spin–orbit coupling rest on a further run, with no atom moved and the spins started along c. All the others leave it out. A small change in an actinide's spin doesn't show that the coupling matters little.", "A partly filled 5f shell has several states in r²SCAN, and a calculation can end in one that is up to 0.1 eV per atom above the lowest, with another gap and another ranking of the magnetic orders.", "The moments on plutonium are the spins alone, without the orbital moment, which opposes the spin and is usually as large or larger. The real moments on plutonium, and their order, may be quite different, or they may vanish.", "r²SCAN puts the filled 5f levels of plutonium too high and the empty ones too low, so the real gap may be much wider than r²SCAN's, as it was by 1.5 to 2 eV in our tests of three dioxides.", "The ground state's two gaps alone don't show whether spin–orbit coupling has inverted the bands."], "caution": "Some of these results are doubtful; see the notes after them.", "structure": {"cell": {"a": 6.433, "b": 6.551, "c": 6.136}, "sites": [["Ga", "4k", 0, 0, 0.2356], ["Cr", "2b", 0.5, 0, 0], ["Pu", "2c", 0.5, 0, 0.5], ["O", "4g", 0.2072, 0, 0], ["O", "4h", 0.1844, 0, 0.5], ["O", "8n", 0, 0.3042, 0.2335]], "relaxed_in": "r²SCAN", "starting_structure": "a calculated one from the Alexandria database"}, "values": {"magnetic_order": "ferromagnetic", "kind_of_order_is_decided_in_this_method": false, "net_moment_μB_per_formula_unit": 4.0, "magnetisation_T": 0.36, "site_moments_μB": {"Cr": 1.66, "Pu": 2.24, "O1": -0.11, "O2": -0.06, "O3": -0.09}, "with_spin_orbit": {"sizes_of_spin_moments_μB": {"Cr": 1.67, "Pu": 2.06}, "net_spin_moment_μB_per_formula_unit": 3.89}, "without_it_on_the_same_k_points": {"sizes_of_spin_moments_μB": {"Cr": 1.66, "Pu": 2.24}, "net_spin_moment_μB_per_formula_unit": 4.0}, "list_of_orders": [{"order": "parallel spins", "energy_meV_per_magnetic_atom": 0}, {"order": "spins opposed in none of the Cr–Pu pairs at 3.07 Å, half of the Cr–Cr pairs at 4.59 Å and all at 6.55 Å", "energy_meV_per_magnetic_atom": 0.8}, {"order": "spins opposed in none of the Cr–Pu pairs at 3.07 Å, half of the Cr–Cr pairs at 4.59 Å and none at 6.55 Å", "energy_meV_per_magnetic_atom": 0.8}, {"order": "spins opposed in all of the Cr–Pu pairs at 3.07 Å, half of the Cr–Cr pairs at 4.59 Å and all at 6.55 Å", "energy_meV_per_magnetic_atom": 95}, {"order": "Cr opposed to Pu (spins opposed in all of the Cr–Pu pairs at 3.07 Å, none of the Cr–Cr pairs at 4.59 Å and none at 6.55 Å)", "energy_meV_per_magnetic_atom": 100}]}, "ground_state": {"method": "r²SCAN", "program": "dft", "energy_above_hull_meV_per_atom": 126}, "notes_on_the_results": {"notes": ["By their coarse meshes of k-points, the list's energies can be several meV off.", "The magnetic order is undecided, since the lowest states are too close to rank with confidence. One of them has opposed spins and no net moment, and the values are for another.", "This is the lowest state found from 18 collinear starts. The list's distances and energies, per Cr or Pu atom, are from rougher runs with fewer k-points, on the structure relaxed from parallel spins. With the full k-points, and relaxed only where that promised a gain, the best other state of short period lies 0.8 meV per Cr or Pu atom higher. An order that turns over less often, as with two layers up and two down, or unevenly, as with one spin in four, lies closer to parallel spins, at +0.7 meV per Cr or Pu atom with the full k-points, but isn't counted as the best other state. The gap depends on the order: in r²SCAN and on the same k-points, another state, with opposed spins and no net moment, has a gap of 0.39 eV. The list leaves out further states, from +3.7 up."]}}